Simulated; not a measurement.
{"formula": "Li2BaMg2Si2", "space_group": "R-3m", "property": "Bader charges", "method": {"name": "r²SCAN, with Bader's analysis of the density", "program": "our DFT code", "known_error": "In our tests on over 100 crystals, our DFT code's and VASP's mean charges of an element differed by 0.01 e in the median, and by about 0.3 e at most, in perchlorates, where our DFT code's match a calculation with all the electrons."}, "notes": ["A Bader charge is not an oxidation state: in a salt it's usually smaller, and in an alloy it also counts how the atoms share the space.", "Our own script averages the atoms' charges, and gives any maximum of the density on a bond between two like atoms of a non-metal or metalloid to those atoms.", "Electrons between the atoms, as in an electride, count as an atom's unless the density has a maximum there."], "caution": "The crystal's structure or ground state is in some doubt; see the notes after the results.", "values": {"mean_charges_e": {"Li": 0.84, "Ba": 1.23, "Mg": 1.48, "Si": -2.94}, "mean_basin_volumes_Å3": {"Li": 3.9, "Ba": 31.2, "Mg": 7.7, "Si": 51.7}}, "structure": {"cell": {"a": 4.567, "c": 26.178}, "sites": [["Li", "6c", 0, 0, 0.4303], ["Ba", "3a", 0, 0, 0], ["Mg", "6c", 0, 0, 0.1357], ["Si", "6c", 0, 0, 0.2413]], "relaxed_in": "r²SCAN", "starting_structure": "a measured one from the Crystallography Open Database"}, "ground_state": {"method": "r²SCAN", "program": "our DFT code", "energy_above_hull_meV_per_atom": 0, "magnetic_order": "none"}, "notes_on_the_results": {"notes": ["The remaining notes are on the crystal's structure and ground state.", "The ground state's bands, in r²SCAN, touch or overlap only slightly, and that functional can close a real gap."]}, "run_times": {"this_property": ["Our DFT code, r²SCAN single point with Bader charges (7 atoms, 578 k-points): 10 s on 4 vCPUs (AMD EPYC)."]}}